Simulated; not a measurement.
{"conductor": "Ag (fcc)", "boundary": "Σ9 (111)/(-1-15)[1-10] asymmetric tilt boundary", "disorientation_deg": 38.9, "series": ["The resistance of grain boundaries in Ag (fcc): the misorientation of the (114) twin, on other planes through [1-10]", "The resistance of the Σ9 (111)/(-1-15)[1-10] asymmetric tilt boundary in cubic conductors"], "method": "Landauer transmission at zero bias between two semi-infinite perfect crystals, from plane-wave PAW DFT in our DFT code, in r²SCAN, PBEsol and LAK (the meta-GGA of Lebeda, Aschebrock and Kümmel), all on one structure. The junction's potential comes from a slab of 75 atoms, with about 15 Å or more of each crystal, k-points that span 38 Å or more, a Gaussian smearing of 0.1 eV and no search for lower electronic states. Each crystal's potential comes from a bulk run of its own. The plane waves fade out smoothly around 420 eV in r²SCAN, 330 eV in PBEsol and 570 eV in LAK. The conductance per area, G, is averaged over the electrons' energies at 300 K, with the atoms at rest, and is summed over 1,489 inequivalent k-points in r²SCAN, which the program refined. With G₁ and G₂ the perfect crystals' ballistic conductances, the specific resistance is 1/G − (1/G₁ + 1/G₂)/2, a formula that takes the arriving electrons' directions to be randomised. 1 fΩ m² is 10⁻¹⁵ Ω m². In r²SCAN, PBEsol and LAK we left out the program's second self-consistent run, at 300 K and on refined k-points.", "structure_found_by": "The clean boundary is flat, ordered and at 0 K. 3,441 trials on interatomic potentials, ranked by the learned potential PET-MAD, proposed its forms. r²SCAN relaxed the best in a periodic bicrystal, whose boundaries are about 16 Å apart, and this is the lowest that ended soundly, or the simplest that ties with it. It was then set between two perfect crystals at r²SCAN's lattice, which were held at the offset of that bicrystal's grains, and r²SCAN relaxed the 30 Å between them again, in a slab with about 7 Å or more of each.", "tests": "On 15 ordered grain boundaries in 11 conductors, 25 Å of each crystal in the slab changed the resistance by at most 0.5%. Relaxing a region about 10 Å thicker around each of those boundaries changed its resistance by at most 2%. As a second code, SIESTA with TBtrans repeated 200 of our smaller ordered boundaries in PBEsol, on the same structures and by the same formula. Of those, 95 had a guest, and 183 were drawn at random. It gave no result on 2 more. Our DFT code's whole resistance differed from SIESTA's by a median 1.3%, and by at most 20%.", "lab_check": "This method missed its lab check. As a share of what measured polycrystals show for each boundary crossed, which is itself uncertain by up to twofold, the median resistance of clean coincidence boundaries was about 90% in Al, 20% in Cu and 20% in Ni. Against less certain measurements it was about 50% in Au and 80% in Mo. Aluminium's coherent twin resisted 9 times as much as in its one measurement, in each of two programs. Earlier studies by this method missed too, as real boundaries in bulk metals resisted more than the calculated ones.", "results": {"r²SCAN": {"specific_resistance_fOhm_m2": 0.119, "conductance_per_fOhm_m2": 0.7863, "perfect_crystal's_ballistic_conductance_per_fOhm_m2": 0.868, "percent_of_channels_reflected": 9.39, "percent_that_must_reflect_for_want_of_a_channel_at_the_same_wavevector_of_this_cell": 3.0, "program's_estimate_of_the_k_sum's_error_in_the_conductance_percent": 0.1}, "PBEsol": {"specific_resistance_fOhm_m2": 0.131, "conductance_per_fOhm_m2": 0.7758, "perfect_crystal's_ballistic_conductance_per_fOhm_m2": {"lower grain": 0.862, "upper grain": 0.865}, "percent_of_channels_reflected": {"lower grain": 10.0, "upper grain": 10.3}, "percent_that_must_reflect_for_want_of_a_channel_at_the_same_wavevector_of_this_cell": {"lower grain": 4.0, "upper grain": 4.0}, "program's_estimate_of_the_k_sum's_error_in_the_conductance_percent": 0.2}, "LAK": {"specific_resistance_fOhm_m2": 0.113, "conductance_per_fOhm_m2": 0.791, "perfect_crystal's_ballistic_conductance_per_fOhm_m2": 0.869, "percent_of_channels_reflected": 8.98, "percent_that_must_reflect_for_want_of_a_channel_at_the_same_wavevector_of_this_cell": 3.0, "program's_estimate_of_the_k_sum's_error_in_the_conductance_percent": 0.3}}, "range_across_methods_as_percent_of_their_mean": 14.4, "resistivity_that_one_such_boundary_across_a_line_every_10_nm_would_add_uOhm_cm": {"r²SCAN": 1.19, "PBEsol": 1.31, "LAK": 1.13}, "copper_calculated_likewise": {"boundary": "Σ9 (111)/(-1-15)[1-10] asymmetric tilt boundary", "specific_resistance_fOhm_m2": {"r²SCAN": 0.143, "PBEsol": 0.144, "LAK": 0.146}, "this_boundary's_over_that": {"r²SCAN": 0.83, "PBEsol": 0.91, "LAK": 0.77}}, "the_boundary": {"about": "In r²SCAN, for the clean boundary in the periodic bicrystal. A bond joins atoms within 3.5 Å. An atom is disturbed if its neighbours lie, as a root mean square, over a tenth of the shortest bond from their places in either grain. The grains are distorted even in their middles, so the bicrystal's two boundaries interact. ", "lattice_constants_A": [4.105, 4.105, 4.105], "energy_J_m2": 0.416, "excess_volume_A3_per_A2": 0.23, "repeat's_area_A2": 21.9, "the_boundary's_plane_is": "no mirror or glide plane", "disturbed_atoms_per_nm2": 50.2, "net_bonds_missing_per_nm2": 9.1, "shortest_distances_A": {"bicrystal": {"Ag–Ag": 2.77}, "bulk": {"Ag–Ag": 2.9}}}, "its_electrons": {"method": "r²SCAN", "percent_reflected_at_0.15_eV_below_the_Fermi_level_at_it_and_0.15_eV_above": [8.4, 9.4, 11], "least_and_most_Bader_charge_e": {"between_the_crystals": {"Ag": [-0.02, 0.02]}, "in_the_lower_crystal": {"Ag": 0.0}}}, "structure": {"repeat_in_the_plane_A": [[2.9027, 0.0, 0.0], [1.4514, 7.5415, 0.0]], "lower_crystal": {"fills_the_heights_below_A": -0.568, "vectors_A": [[1.4514, -2.5138, 0.0], [2.9027, 0.0, 0.0], [1.4514, -0.8379, 2.3701]], "atoms_A": [["Ag", 3.628, 3.771, 7.727]]}, "atoms_between_A": [["Ag", 2.177, 6.289, 0.614], ["Ag", 0.726, 3.776, 0.613], ["Ag", 2.177, 1.261, 0.613], ["Ag", 3.628, 5.459, 2.986], ["Ag", 2.177, 2.945, 2.98], ["Ag", 0.726, 0.431, 2.984], ["Ag", 2.177, 4.626, 5.353], ["Ag", 0.726, 2.114, 5.347], ["Ag", 3.628, 7.139, 5.356], ["Ag", 2.177, 1.288, 7.714], ["Ag", 0.726, 3.801, 7.724], ["Ag", 2.177, 6.307, 7.73], ["Ag", 0.726, 0.457, 10.066], ["Ag", 2.177, 2.98, 10.091], ["Ag", 3.628, 5.465, 10.117], ["Ag", 3.628, 7.152, 12.411], ["Ag", 0.726, 2.164, 12.433], ["Ag", 2.177, 4.684, 12.577], ["Ag", 0.726, 0.396, 14.691], ["Ag", 2.177, 2.942, 14.824], ["Ag", 3.628, 5.511, 15.109], ["Ag", 2.177, 0.943, 16.992], ["Ag", 0.726, 3.601, 17.194], ["Ag", 2.177, 6.121, 17.883], ["Ag", 0.726, 1.647, 19.243], ["Ag", 3.628, 4.437, 19.842], ["Ag", 3.628, 7.14, 20.514], ["Ag", 2.177, 2.501, 21.495], ["Ag", 2.177, 5.279, 22.212], ["Ag", 0.726, 0.5, 22.943], ["Ag", 0.726, 3.33, 23.817], ["Ag", 3.628, 6.125, 24.572], ["Ag", 2.177, 1.364, 25.336], ["Ag", 2.177, 4.179, 26.161], ["Ag", 2.177, 6.973, 26.937], ["Ag", 0.726, 2.222, 27.711], ["Ag", 3.628, 5.026, 28.513], ["Ag", 2.177, 0.284, 29.296]], "upper_crystal": {"fills_the_heights_above_A": 29.686, "vectors_A": [[2.9027, 0.0, 0.0], [1.4514, 7.5415, 0.0], [0.0, 2.7931, 0.79]], "atoms_A": [["Ag", 0.726, 0.564, 22.97]]}}, "run_times": ["r²SCAN relaxation between two leads, in our DFT code (56 atoms): 361 s on 16 vCPUs (AMD EPYC 9755).", "r²SCAN transmission in our DFT code (75 atoms): 1,854 s on 16 vCPUs (Intel Xeon).", "PBEsol transmission in our DFT code (75 atoms): 2,075 s on 16 vCPUs (AMD EPYC 9755).", "LAK transmission in our DFT code (75 atoms): 2,067 s on 16 vCPUs (AMD EPYC)."]}